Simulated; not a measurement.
{"formula": "Na3YI6", "space_group": "C2", "property": "spin–orbit splittings at the band edges", "method": {"name": "r²SCAN with spin–orbit coupling", "program": "dft", "known_error": "In our tests on 11 semiconductors with no atom heavier than tellurium, r²SCAN's split-off energies were typically 5% under the measured ones (in Carrier and Wei, arXiv:cond-mat/0403409), while its gaps are usually too narrow, and its spin splittings have had only one test against measurement (Sakano et al., arXiv:1205.3005)."}, "notes": ["The bands, and so the gap, were made self-consistent with spin–orbit coupling, with no atom moved.", "Coordinates of k are in the reciprocal axes of the conventional cell.", "The remaining notes are on the crystal's structure and ground state.", "The gap of a halide in r²SCAN+rVV10 is typically 25 to 35% too narrow, by our tests.", "With spin–orbit coupling a gap in r²SCAN+rVV10 is usually too narrow, so it needn't be nearer the real one than the gap without."], "caution": "Some of these results are doubtful; see the notes after them.", "structure": {"cell": {"a": 7.752, "b": 13.359, "c": 7.692, "beta": 110.04}, "sites": [["Na", "2a", 0, 0, 0], ["Na", "2a", 0, 0.3352, 0], ["Na", "2b", 0, 0.8382, 0.5], ["Y", "2a", 0, 0.6671, 0], ["I", "4c", 0.2374, 0.6675, 0.7575], ["I", "4c", 0.2435, 0.8267, 0.2472], ["I", "4c", 0.2434, 0.508, 0.2468]], "relaxed_in": "r²SCAN+rVV10", "starting_structure": "a guess, made by putting other elements into another crystal's structure, and relaxing or resizing it with learned potentials"}, "values": {"r²SCAN_gap_without_the_coupling_eV": 3.65, "r²SCAN_gap_with_the_coupling_eV": 3.33, "valence_top_at": "Γ", "conduction_bottom_at": "zone-boundary point k = (0, 1, 0)", "valence_spin_splitting_meV": 0, "valence_spin_splitting_coefficient_α_eV_Å": "under 0.05", "conduction_spin_splitting_meV": 0, "conduction_spin_splitting_coefficient_α_eV_Å": "under 0.05"}, "ground_state": {"method": "r²SCAN+rVV10", "program": "dft", "energy_above_hull_meV_per_atom": 9, "magnetic_order": "none"}, "notes_on_the_results": {"notes": ["Without the coupling, the valence edge at Γ has three levels within 52 meV. With it, the second pair of levels there lies 37 meV lower than the first, and the third 417 meV lower. The closest fit to one threefold level has a split-off energy of 396 meV. That doesn't count as a value, since without the coupling another level lies only 212 meV beyond them, and may be among those pairs.", "Without the coupling, the conduction edge isn't a threefold level that lies clear of the other bands, so it gets no split-off energy.", "Spins at the valence edge: the band's two branches lie within 1 meV of each other. Near Γ they have no splitting that is linear in k, or one with a coefficient under 0.05 eV Å. The fit gives about 0.018, which is too small to be resolved here.", "Spins at the conduction edge: the band's two branches lie within 1 meV of each other. Near the zone-boundary point k = (0, 1, 0) they have no splitting that is linear in k, or one with a coefficient under 0.05 eV Å."]}, "run_times": {"this_property": ["r²SCAN single point, 2 runs (10 atoms): 12 s (3×3×3 k-mesh) and 34 s (5×5×5 k-mesh) on 4 vCPUs (Intel Xeon).", "r²SCAN single point with band energies (10 atoms, 3×3×3 k-mesh, bands at 81 k-points): 48 s on 16 vCPUs (Intel Xeon).", "r²SCAN single point with band energies (10 atoms, 3×3×3 k-mesh, bands at 44 k-points): 53 s on 4 vCPUs (Intel Xeon).", "r²SCAN+SOC single point with band energies (10 atoms, 3×3×3 k-mesh, with a search for the band edges over many further k-points): 30 s on 16 vCPUs (AMD EPYC).", "Together these used 27 vCPU-minutes."]}}